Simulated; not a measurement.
{"formula": "BaPd12Si6", "space_group": "R-3m", "property": "electric field gradients and quadrupole couplings", "method": {"name": "r²SCAN", "program": "our DFT code", "known_error": "In our tests on 74 crystals, 83 quadrupole couplings of various elements lay typically 10% from the measured ones, and within 25% four times in five, though small ones can be far off."}, "notes": ["The gradients are for atoms at rest. Vzz is the tensor's principal value of largest size. A coupling is the size of eQVzz/h, for the isotope's tabulated quadrupole moment Q (Stone, IAEA, INDC(NDS)-0833, 2021). A site's number counts its element's sites in the structure's order."], "caution": "Some of these results are doubtful; see the notes after them.", "structure": {"cell": {"a": 11.266, "c": 8.511}, "sites": [["Ba", "3a", 0, 0, 0], ["Pd", "18g", 0.3719, 0, 0.5], ["Pd", "18h", 0.0916, 0.9084, 0.3601], ["Si", "18h", 0.1437, 0.8563, 0.6147]], "relaxed_in": "r²SCAN", "starting_structure": "a calculated one from the Alexandria database"}, "values": {"sites": {"Ba": {"Vzz_1e21_V_per_m2": -2.27, "asymmetry": 0.0, "Vzz_axis": "along c", "isotope": "137Ba", "quadrupole_coupling_size_MHz": 13.0, "highest_NQR_line_MHz": 6.48}, "Pd1": {"Vzz_1e21_V_per_m2": 1.84, "asymmetry": 0.67, "isotope": "105Pd", "quadrupole_coupling_size_MHz": 29.3, "highest_NQR_line_MHz": 8.2}, "Pd2": {"Vzz_1e21_V_per_m2": 5.61, "asymmetry": 0.41, "isotope": "105Pd", "quadrupole_coupling_size_MHz": 89.5, "highest_NQR_line_MHz": 26.0}, "Si": {"Vzz_1e21_V_per_m2": 2.26, "asymmetry": 0.38}}}, "ground_state": {"method": "r²SCAN", "program": "our DFT code", "energy_above_hull_meV_per_atom": 10, "magnetic_order": "none"}, "notes_on_the_results": {"notes": ["The gradient at Pd1 and Pd2 is what is left of large parts that cancel. In our repeats of gradients over 0.3 × 10²¹ V/m² that passed our other checks, our DFT code's and VASP's sizes differed by over a quarter at 3 of 36 sites of Pd and 12 of 55 of Pt.", "At Pd1, Pd2 and Si, a coarser mesh of k-points may change the gradient by up to a quarter, or by 0.04 × 10²¹ V/m² where it is small."]}, "run_times": {"this_property": ["Our DFT code, r²SCAN single point with electric field gradients, 2 runs (19 atoms): 12 s (7×7×7 k-mesh) and 34 s (9×9×9 k-mesh) on 16 vCPUs."]}}